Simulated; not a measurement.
{"material": "amorphous Al₀.₆Hf₀.₄O₁.₇ on 4H-SiC", "family": "amorphous insulators on GaN and silicon carbide", "design": {"channel": "4H-SiC", "host": "Al", "guest": "Hf", "share": 0.4, "nitrogen": 0}, "what": "one cell of amorphous Al₀.₆Hf₀.₄O₁.₇", "formula": "Al24Hf16O68", "method": "Quenched from the melt with the learned potential PET-MAD, which also gave the vibrations, and relaxed with its cell in r²SCAN (our DFT code). The gap with vibrations is from one snapshot, so its difference from the gap at rest is noisy. A gap is at Γ. It passes over one filled level for every 20 anions, and up to as many empty ones that are spread over fewer than ten atoms. The optical permittivity is from r²SCAN in VASP.", "check_against_measurements": {"summary": "Barriers for holes were compared with 18 photoemission values from three groups, mostly of simple oxides on GaN. A change of insulator within one group's values was 0.63 eV off, against 1.03 eV for predicting no change, but among the metal oxides alone it was hardly better than predicting no change. Barriers for electrons failed the same check (1.6 eV off, no better than no change), and oxynitrides, the interface's own dipole and the other properties are unchecked.", "properties": {"barrier for holes": {"bar": "missed, with an error in a change of 0.63 eV, where 0.5 was allowed and predicting no change gives 1.03", "least_change_taken_as_resolved": "0.65 eV"}}, "failed": {"barrier for electrons": "an error in a change of 1.63 eV, against a bar of 0.50 and 1.60 for predicting no change"}}, "known_limit": "Against 12 measured cases on GaN and SiC, ten of this method's conduction edges were within about 0.8 eV, as often high as low. MgO's was about 3 eV too low, and that of an oxide of Al and Ti 1.5 eV too high. So a change in the barrier for electrons between insulators was no better than predicting none.", "caveats": ["By our own rule, a cell is partly crystallised if its cations' strongest Bragg peak is over half a perfect crystal's. Glassy ones have 0.15 to 0.4 of it, and some lie between.", "The hybrid's gaps of these glasses can miss those of real films by about 2 eV either way. Silica's is 9.9 eV against a measured 8.9 (Afanas'ev and Stesmans, 2000), and MgO's barriers on GaN are 2.3 eV for holes and 0.1 for electrons, against a measured 1.2 and 2.8 (Supardan and colleagues, 2019)."], "quench_ps": 13.8, "partly_crystallised": false, "density_g_cm3": 5.532, "optical_permittivity_zz": 3.193, "gap_ev": {"r2scan": 4.42, "hse06": 5.5, "dielectric_dependent_pbe0": 6.861, "dielectric_dependent_pbe0_with_vibrations": 6.713}, "cations": {"Al": {"anions_around": 4.333, "median_bond_angstrom": 1.79}, "Hf": {"anions_around": 6.125, "median_bond_angstrom": 2.109}}, "largest_force_left_ev_angstrom": 0.037, "structure_from_learned_potential": {"lattice_angstrom": [[11.085, 0.0, 0.0], [0.0, 11.085, 0.0], [0.0, 0.0, 11.085]], "sites_fractional": [["Hf", 0.856, 0.1259, 0.8857], ["Al", 0.2473, 0.87, 0.192], ["Hf", 0.1628, 0.1201, 0.7091], ["O", 0.0717, 0.1366, 0.3482], ["Al", 0.4613, 0.0899, 0.3466], ["O", 0.4184, 0.7203, 0.7529], ["Al", 0.9439, 0.6495, 0.244], ["Hf", 0.3029, 0.8454, 0.694], ["O", 0.5889, 0.1832, 0.3361], ["O", 0.6235, 0.4872, 0.6843], ["O", 0.9447, 0.34, 0.153], ["Hf", 0.6618, 0.8951, 0.8131], ["O", 0.5593, 0.7457, 0.0948], ["O", 0.4086, 0.3854, 0.7321], ["O", 0.801, 0.5935, 0.5527], ["O", 0.1893, 0.0622, 0.5348], ["Hf", 0.1605, 0.6561, 0.0535], ["O", 0.6743, 0.7494, 0.6976], ["Al", 0.5322, 0.2654, 0.0119], ["Hf", 0.7809, 0.3927, 0.2125], ["Al", 0.1153, 0.6018, 0.6204], ["Al", 0.8741, 0.2406, 0.6486], ["O", 0.0472, 0.5242, 0.9666], ["O", 0.7858, 0.0118, 0.7569], ["Hf", 0.0811, 0.3482, 0.0022], ["O", 0.8059, 0.2211, 0.301], ["O", 0.2069, 0.0933, 0.8882], ["Al", 0.295, 0.7832, 0.4052], ["Al", 0.9049, 0.497, 0.4749], ["O", 0.3971, 0.1709, 0.49], ["O", 0.9121, 0.7563, 0.3511], ["O", 0.1788, 0.8869, 0.3457], ["O", 0.8244, 0.6365, 0.8571], ["O", 0.3854, 0.8442, 0.2847], ["O", 0.1993, 0.275, 0.627], ["Hf", 0.5863, 0.3189, 0.7581], ["O", 0.6331, 0.7934, 0.3358], ["Al", 0.8655, 0.8833, 0.0746], ["O", 0.3218, 0.1427, 0.2858], ["Al", 0.0431, 0.2574, 0.2505], ["Hf", 0.7146, 0.6647, 0.0095], ["O", 0.9851, 0.1476, 0.7131], ["O", 0.2369, 0.3502, 0.9222], ["O", 0.9839, 0.6079, 0.7071], ["O", 0.669, 0.4207, 0.4143], ["Hf", 0.3927, 0.0524, 0.9044], ["Al", 0.4814, 0.0793, 0.5942], ["O", 0.873, 0.7219, 0.1123], ["O", 0.5159, 0.9915, 0.4568], ["O", 0.7457, 0.0985, 0.0188], ["O", 0.5477, 0.6465, 0.5439], ["Al", 0.829, 0.6768, 0.6916], ["O", 0.7324, 0.513, 0.097], ["O", 0.9577, 0.9832, 0.9779], ["O", 0.644, 0.2788, 0.1237], ["O", 0.5834, 0.2146, 0.6101], ["O", 0.0802, 0.7446, 0.9047], ["O", 0.8911, 0.8243, 0.6805], ["O", 0.7706, 0.2649, 0.7727], ["O", 0.0898, 0.5943, 0.2051], ["O", 0.1061, 0.832, 0.1112], ["Al", 0.0369, 0.8537, 0.6381], ["O", 0.9847, 0.9505, 0.5232], ["O", 0.4028, 0.1805, 0.0483], ["Al", 0.1868, 0.5013, 0.3851], ["Al", 0.2918, 0.4063, 0.6289], ["Al", 0.9827, 0.6242, 0.8643], ["O", 0.8761, 0.5146, 0.3163], ["O", 0.1425, 0.2241, 0.1267], ["O", 0.2261, 0.5288, 0.6953], ["O", 0.5083, 0.3969, 0.9303], ["O", 0.3193, 0.5834, 0.9483], ["O", 0.5154, 0.9176, 0.9181], ["Al", 0.3567, 0.4411, 0.8803], ["Hf", 0.6964, 0.1076, 0.1928], ["Al", 0.6541, 0.5309, 0.5281], ["Hf", 0.2363, 0.228, 0.4411], ["O", 0.8063, 0.9487, 0.2143], ["O", 0.563, 0.9521, 0.6669], ["O", 0.3111, 0.7487, 0.098], ["O", 0.5363, 0.1729, 0.8694], ["O", 0.3792, 0.8255, 0.5337], ["O", 0.1351, 0.3585, 0.3298], ["O", 0.2963, 0.4083, 0.4707], ["O", 0.3026, 0.8692, 0.8844], ["O", 0.2618, 0.636, 0.3846], ["Al", 0.5316, 0.8405, 0.2219], ["Al", 0.2772, 0.1447, 0.1365], ["Al", 0.8388, 0.9771, 0.5978], ["Hf", 0.7016, 0.2455, 0.457], ["O", 0.8093, 0.1299, 0.5507], ["O", 0.3587, 0.0411, 0.713], ["O", 0.0603, 0.5336, 0.4874], ["O", 0.9707, 0.2557, 0.9147], ["O", 0.2639, 0.9937, 0.087], ["O", 0.1249, 0.9323, 0.745], ["Al", 0.095, 0.9991, 0.4215], ["Al", 0.5545, 0.6357, 0.7188], ["O", 0.5455, 0.003, 0.209], ["O", 0.5789, 0.6468, 0.8844], ["Al", 0.7879, 0.8464, 0.3448], ["Hf", 0.1301, 0.9255, 0.9491], ["Hf", 0.4275, 0.7365, 0.9542], ["Hf", 0.5781, 0.8317, 0.5193], ["O", 0.869, 0.3533, 0.5383], ["O", 0.1576, 0.7569, 0.6041], ["O", 0.7527, 0.8478, 0.9652], ["O", 0.7494, 0.9, 0.4919]]}, "structure_after_r2scan": {"lattice_angstrom": [[11.429, 0.416, 0.301], [0.416, 10.961, 0.155], [0.301, 0.155, 11.027]], "sites_fractional": [["Hf", 0.8548, 0.131, 0.8738], ["Al", 0.2538, 0.8561, 0.1935], ["Hf", 0.1573, 0.1222, 0.7073], ["O", 0.0746, 0.1466, 0.3498], ["Al", 0.4572, 0.0936, 0.3455], ["O", 0.431, 0.7143, 0.7614], ["Al", 0.9541, 0.6643, 0.2468], ["Hf", 0.3037, 0.8347, 0.6984], ["O", 0.5802, 0.1808, 0.3427], ["O", 0.6274, 0.4803, 0.6946], ["O", 0.9535, 0.3541, 0.1642], ["Hf", 0.6541, 0.9185, 0.8191], ["O", 0.5604, 0.7459, 0.1014], ["O", 0.4112, 0.3648, 0.7036], ["O", 0.8165, 0.5894, 0.5752], ["O", 0.1873, 0.0645, 0.5332], ["Hf", 0.1696, 0.6488, 0.0547], ["O", 0.6841, 0.7565, 0.7216], ["Al", 0.4966, 0.2532, 0.9916], ["Hf", 0.8021, 0.4154, 0.2456], ["Al", 0.1277, 0.5991, 0.6303], ["Al", 0.8769, 0.2405, 0.6328], ["O", 0.0518, 0.5224, 0.9858], ["O", 0.7851, 0.0139, 0.749], ["Hf", 0.0773, 0.3381, 0.9898], ["O", 0.7801, 0.2334, 0.2798], ["O", 0.1895, 0.0898, 0.8891], ["Al", 0.3071, 0.7833, 0.4085], ["Al", 0.9301, 0.5048, 0.4881], ["O", 0.3881, 0.1788, 0.4908], ["O", 0.9163, 0.7768, 0.3474], ["O", 0.1868, 0.8892, 0.3477], ["O", 0.8341, 0.6336, 0.8702], ["O", 0.3908, 0.8408, 0.281], ["O", 0.1938, 0.28, 0.6246], ["Hf", 0.5777, 0.3081, 0.7509], ["O", 0.64, 0.8023, 0.3374], ["Al", 0.8483, 0.887, 0.0655], ["O", 0.3204, 0.1446, 0.2851], ["Al", 0.0562, 0.2714, 0.251], ["Hf", 0.7134, 0.6631, 0.018], ["O", 0.9825, 0.1481, 0.7099], ["O", 0.2217, 0.3487, 0.8912], ["O", 0.9992, 0.6044, 0.7231], ["O", 0.6902, 0.4217, 0.4286], ["Hf", 0.3734, 0.0404, 0.9019], ["Al", 0.4699, 0.0813, 0.5936], ["O", 0.8756, 0.7236, 0.1123], ["O", 0.5008, 0.9875, 0.4581], ["O", 0.7382, 0.0986, 0.0017], ["O", 0.577, 0.6547, 0.5575], ["Al", 0.8401, 0.6793, 0.7069], ["O", 0.7312, 0.5138, 0.1215], ["O", 0.9488, 0.9756, 0.9713], ["O", 0.5869, 0.2634, 0.1064], ["O", 0.5783, 0.2026, 0.6016], ["O", 0.0813, 0.7416, 0.9121], ["O", 0.8996, 0.8214, 0.6756], ["O", 0.7648, 0.2622, 0.7553], ["O", 0.1023, 0.5965, 0.2218], ["O", 0.1184, 0.8269, 0.1145], ["Al", 0.043, 0.8558, 0.6449], ["O", 0.9918, 0.9547, 0.5266], ["O", 0.3736, 0.1754, 0.0288], ["Al", 0.1861, 0.518, 0.3692], ["Al", 0.2975, 0.3948, 0.6101], ["Al", 0.988, 0.6254, 0.8808], ["O", 0.8913, 0.5346, 0.3327], ["O", 0.1446, 0.2243, 0.122], ["O", 0.2432, 0.5195, 0.6992], ["O", 0.4794, 0.3859, 0.9032], ["O", 0.3122, 0.5796, 0.9389], ["O", 0.5004, 0.905, 0.9218], ["Al", 0.3323, 0.4458, 0.8423], ["Hf", 0.676, 0.1248, 0.1773], ["Al", 0.6792, 0.5295, 0.5458], ["Hf", 0.229, 0.2335, 0.4376], ["O", 0.7915, 0.9564, 0.2041], ["O", 0.5595, 0.9562, 0.6682], ["O", 0.3169, 0.7252, 0.1076], ["O", 0.5267, 0.1505, 0.8577], ["O", 0.3846, 0.8148, 0.5376], ["O", 0.1383, 0.3689, 0.3257], ["O", 0.2906, 0.4098, 0.4549], ["O", 0.2956, 0.8589, 0.889], ["O", 0.2696, 0.6413, 0.3822], ["Al", 0.5362, 0.8468, 0.225], ["Al", 0.273, 0.1336, 0.1405], ["Al", 0.8412, 0.9743, 0.5917], ["Hf", 0.6895, 0.2368, 0.4513], ["O", 0.8158, 0.1348, 0.5367], ["O", 0.3474, 0.0336, 0.7107], ["O", 0.0744, 0.5477, 0.4948], ["O", 0.9553, 0.2584, 0.9202], ["O", 0.2666, 0.9849, 0.0881], ["O", 0.1245, 0.9313, 0.7476], ["Al", 0.1, 0.0049, 0.4236], ["Al", 0.5737, 0.638, 0.7344], ["O", 0.5389, 0.0106, 0.2086], ["O", 0.5863, 0.6295, 0.9007], ["Al", 0.7852, 0.8597, 0.3389], ["Hf", 0.1227, 0.9227, 0.9526], ["Hf", 0.4313, 0.7254, 0.9616], ["Hf", 0.5857, 0.8372, 0.5239], ["O", 0.9081, 0.3557, 0.5317], ["O", 0.1668, 0.7528, 0.6147], ["O", 0.7412, 0.8473, 0.9654], ["O", 0.748, 0.9108, 0.4906]]}, "run_times": ["r²SCAN and HSE06 on the channel's crystal in our DFT code (8 atoms): 8 s on 16 vCPUs (Intel Xeon).", "melt, quench and vibrations of the glass with PET-MAD, 6 runs (108 atoms): 1,012 to 2,528 s each on 4 vCPUs (AMD EPYC, Intel Xeon).", "r²SCAN relaxation of the glass in our DFT code, 6 runs (108 atoms): 90 to 277 s each on 16 vCPUs (AMD EPYC, Intel Xeon).", "levels of the glass in our DFT code, once with HSE06 and twice with dielectric-dependent PBE0, 6 runs (108 atoms): 257 to 540 s each on 16 vCPUs (AMD EPYC, Intel Xeon).", "melt and quench of the insulator on the channel with PET-MAD, 10 runs (288 atoms): 1,234 to 1,736 s each on 16 vCPUs (AMD EPYC).", "r²SCAN relaxation of the stack in our DFT code, 10 runs (384 atoms): 197 to 408 s each on 16 vCPUs (AMD EPYC, Intel Xeon)."]}